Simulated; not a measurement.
{"formula": "Na2LiB5P2O14", "space_group": "P2_1/m", "property": "band gap", "method": {"name": "HSE06, without phonons or spin–orbit coupling, but for the values that name the coupling", "program": "dft"}, "values": {"band_gap_eV": 7.26, "gap_type": "direct", "valence_top_at": "Γ", "conduction_bottom_at": "Γ", "least_direct_gap_eV": 7.26, "band_gap_with_spin_orbit_eV": 7.26}, "structure": {"cell": {"a": 8.214, "b": 9.209, "c": 8.348, "beta": 115.82}, "sites": [["Na", "2e", 0.1038, 0.25, 0.0366], ["Na", "2e", 0.3399, 0.25, 0.4615], ["Li", "2e", 0.5148, 0.25, 0.2156], ["B", "2e", 0.1094, 0.25, 0.6989], ["B", "2e", 0.4475, 0.25, 0.8491], ["B", "2e", 0.7658, 0.25, 0.0443], ["B", "2e", 0.7787, 0.25, 0.596], ["B", "2e", 0.9154, 0.25, 0.3833], ["P", "4f", 0.3479, 0.5575, 0.2281], ["O", "2e", 0.0887, 0.25, 0.5248], ["O", "2e", 0.2717, 0.25, 0.8428], ["O", "2e", 0.5864, 0.25, 0.0277], ["O", "2e", 0.766, 0.25, 0.4156], ["O", "2e", 0.911, 0.25, 0.2198], ["O", "2e", 0.9617, 0.25, 0.7316], ["O", "4f", 0.202, 0.6185, 0.0495], ["O", "4f", 0.317, 0.618, 0.387], ["O", "4f", 0.3453, 0.1045, 0.2327], ["O", "4f", 0.4659, 0.1184, 0.7482]], "relaxed_in": "r²SCAN", "starting_structure": "a calculated one from the Materials Project"}, "ground_state": {"method": "r²SCAN", "program": "dft", "energy_above_hull_meV_per_atom": 0, "band_gap_eV": 6.12, "magnetic_order": "none"}, "notes_on_the_results": {"notes": ["Spin–orbit coupling doesn't change the gap in r²SCAN on this structure, and so is taken not to change HSE06's."], "on_the_method": {"known_error": "In our tests on 19 crystals other than halides to which it gave over 6 eV, HSE06 missed the measured gap, mostly an edge of absorption, by 0.65 eV on average, and was usually too narrow."}}, "run_times": {"this_property": ["HSE06 single point with band energies (48 atoms, 12 k-points, bands at 6 k-points): 47 s on 16 vCPUs (AMD EPYC).", "r²SCAN+SOC single point with band energies (48 atoms, 16 k-points, with a search for the band edges over many further k-points): 41 s on 16 vCPUs (AMD EPYC).", "Together these used 23 vCPU-minutes.", "Of these, the runs added for a study of the band edges with spin–orbit coupling (methods run: r²SCAN+SOC) used 11 vCPU-minutes.", "A calculation may also rest on runs that weren't added for it."]}}